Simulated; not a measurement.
{"title": "The binding of W–H pairs in Cu", "host": {"structure": "face-centred cubic", "space_group": "Fm-3m (225)", "sites_in_the_supercell": 108, "its_shortest_side_Å": 10.7}, "method": "Plane-wave PAW DFT in VASP 6.6.1, at 0 K and with no zero-point energy, in one periodic supercell of the ideal crystal. The learned potential PET-MAD proposed starts, and r²SCAN relaxed them. PBEsol and RPBE are single points on those structures, scaled to each one's own volume, and might themselves prefer others. All three share r²SCAN's corrections for a denser k-mesh and for elastic images. Relaxations were at a fixed lattice, at 420 eV on a 2×2×2 shifted mesh. The pairs' began shaken, and any symmetry that they nearly ended with was then made exact. The guests' values are from final single points at 500 eV, on a 4×4×4 shifted mesh, with Gaussian smearing of 0.2 eV extrapolated to none. The denser mesh is 6×6×6 shifted, with r²SCAN's density held, so VASP warns of its stress and forces, which aren't used. The potential relaxed 33 placings of the pair, and r²SCAN 4 of those: the nearest few, and the potential's lowest. So a lower form, or a bound one further apart, can have been missed. Sites are compared without the correction for images, with a replaced atom going to the bulk. Alone, W was relaxed with spin. No lone moment over 0.15 μB lasted, and the pairs ran without spin. A run with spin began with a few cycles of PBEsol+U, which aren't meant to converge, so that its moments started full. No value has a U.", "definitions": "A binding energy is the total energy of the two lone guests' cells, less that of the pair's cell and the perfect one, so it's positive where they attract. It's corrected for each cell's elastic energy with its periodic images, by point dipoles in an anisotropic continuum, from r²SCAN's stresses and stiffness in all three methods. Each guest is on the site that r²SCAN found lowest for it alone, of those listed as tried, and may shift in a pair. Only the lowest place of each sort is given, and another, such as a second kind of void, can lie within 0.03 eV. The host lacks only the atoms that the guests replace. No further vacancy, antisite or third guest takes part, and nothing precipitates, though any of those may lie far lower. Spins are collinear, with no spin–orbit coupling. A relaxation volume is that by which the free crystal would swell, and a moment is that in the atom's own sphere. A guest's neighbours are the host's atoms up to 0.35 Å beyond its nearest. A lone guest's offset of under 0.1 Å from its site may only be left from a shaken start.", "lab_check": "Pairs of a substitutional and an interstitial guest missed our mark against measurements. For O with Ti, V and Ta in Nb, r²SCAN binds too weakly by 0.19, 0.14 and 0.24 eV (27, 25 and 80%), so its mean error is 37% of their mean binding, where the mark was 30%. The signs and the order are right. Those measurements (Lauf and Altstetter, Acta Metall. 27, 1979) rest on a model of trapping in alloys of a few per cent. No other host, and no interstitial but O, was checked.", "known_errors": "The cell's size is probably the largest error. Going from 108 to 256 atoms moved r²SCAN's binding energy of the closest pair by 0.004 eV (2%) for Al–Al in Cu and 0.005 (10%) for Cu–Cu in Al, but by 0.08 (48%) for Ti–O in Al, whose greatest fell by 0.06 (60%). So one of under about 0.1 eV may be the cell's, even where the methods agree. Relaxing at the coarser settings can leave 0.02 eV, which is 20% of a weak binding of 0.1 eV. In five cases, denser meshes moved r²SCAN's by up to 0.024 eV (at most 14% of a case's largest), and the other two methods', with the shared correction, by up to 0.04 (at most 42%). In two, a higher cutoff with harder datasets moved them by up to 0.008 eV (5%). Those tests moved a lone guest's relaxation volume by up to 1.3 Å³ (20%). A harder search with the same potential, from another seed, found no lower pair in 6 of 6 cases. All these tests were in Al or Cu, but for one of the self-consistent mesh in Mo. Halving the smearing moves a binding energy by 0.005 eV on average (5% of a weak one), and by up to 0.025. No second code has repeated these values.", "host's_volume_per_atom_Å³": {"r²SCAN": 11.39, "PBEsol": 11.31, "RPBE": 12.41}, "lone_guests_in_r²SCAN": {"W": {"site": "in place of Cu", "neighbours_Å": "12 Cu at 2.57", "off_its_site_Å": 0.0, "Bader_charge": 0.55, "moment_μB": 0.0, "relaxation_volume_Å³": 5.9, "principal_elastic_dipoles_eV": [6.0, 6.0, 6.0]}, "H": {"site": "between the sites", "other_sites_tried_eV_above_it": {"off-centre in a vacancy of Cu": 0.87}, "neighbours_Å": "6 Cu at 1.83", "Bader_charge": -0.28, "relaxation_volume_Å³": 2.7, "principal_elastic_dipoles_eV": [2.7, 2.7, 2.7]}}, "pairs": [{"distance_Å": 1.81, "binding_energy_eV": {"r²SCAN": -0.012, "PBEsol": -0.083, "RPBE": 0.07}, "of_which_the_corrections_eV": {"for_images": 0.014, "to_the_densest_mesh": 0.02}, "r²SCAN": {"shared_neighbours": 3, "change_in_relaxation_volume_Å³": 1.6, "host's_largest_move_Å": 0.17, "W": {"neighbours_Å": "3 Cu at 2.55, 6 Cu at 2.58, 3 Cu at 2.69", "off_its_site_Å": 0.03, "Bader_charge": 0.64}, "H": {"neighbours_Å": "3 Cu at 1.65", "Bader_charge": -0.34}}}, {"distance_Å": 1.88, "binding_energy_eV": {"r²SCAN": 0.142, "PBEsol": 0.12, "RPBE": 0.198}, "of_which_the_corrections_eV": {"for_images": 0.009, "to_the_densest_mesh": 0.028}, "r²SCAN": {"shared_neighbours": 4, "change_in_relaxation_volume_Å³": 0.4, "host's_largest_move_Å": 0.09, "W": {"neighbours_Å": "4 Cu at 2.55, 4 Cu at 2.57, 4 Cu at 2.64", "off_its_site_Å": 0.05, "Bader_charge": 0.58}, "H": {"neighbours_Å": "1 Cu at 1.83, 4 Cu at 1.86", "Bader_charge": -0.34}}}, {"distance_Å": 3.23, "binding_energy_eV": {"r²SCAN": -0.148, "PBEsol": -0.137, "RPBE": -0.12}, "of_which_the_corrections_eV": {"for_images": 0.008, "to_the_densest_mesh": 0.011}, "r²SCAN": {"shared_neighbours": 3, "host's_largest_move_Å": 0.06, "W": {"neighbours_Å": "3 Cu at 2.54, 6 Cu at 2.57, 3 Cu at 2.61", "off_its_site_Å": 0.05, "Bader_charge": 0.55}, "H": {"neighbours_Å": "3 Cu at 1.79, 3 Cu at 1.87", "Bader_charge": -0.26}}}, {"distance_Å": 4.04, "binding_energy_eV": {"r²SCAN": 0.05, "PBEsol": 0.043, "RPBE": 0.062}, "of_which_the_corrections_eV": {"for_images": 0.007, "to_the_densest_mesh": 0.01}, "r²SCAN": {"shared_neighbours": 1, "host's_largest_move_Å": 0.05, "W": {"neighbours_Å": "4 Cu at 2.56, 6 Cu at 2.57, 2 Cu at 2.58", "off_its_site_Å": 0.02, "Bader_charge": 0.55}, "H": {"neighbours_Å": "2 Cu at 1.81, 1 Cu at 1.82, 2 Cu at 1.83, 1 Cu at 1.85", "Bader_charge": -0.29}}}], "greatest_binding_energy_of_these_eV": {"r²SCAN": 0.142, "PBEsol": 0.12, "RPBE": 0.198}, "the_methods'_agreement": {"r²SCAN's_lowest_form_within_0.15_Å_of_the_closest": "attracts in r²SCAN, PBEsol and RPBE", "each_method's_lowest_form": "attracts in r²SCAN, PBEsol and RPBE", "methods_that_prefer_another_form_than_r²SCAN's_by_over_0.02_eV": "none"}, "pairing_constant": {"about": "The number of pairs over the product of the lone guests' numbers, all three counted per host atom, in a dilute solution at equilibrium. It's summed over the listed forms that bind, each by its number of orientations, and has no vibrational or magnetic entropy, so it's good only to an order of magnitude at best. It's less sure where a lone guest rattles on its site, as F does in Cu, whose 24 orientations could as well count as one. The guests may not move fast enough to reach it.", "log10_at_100_°C": {"r²SCAN": 2.8, "PBEsol": 2.5, "RPBE": 3.5}, "log10_at_400_°C": {"r²SCAN": 2.1, "PBEsol": 2.0, "RPBE": 2.4}}, "atoms_near_r²SCAN's_lowest_pair_Å": "W 0.00 0.00 0.00; H 0.00 0.00 1.88; Cu 0.00 0.00 3.71; Cu 1.86 0.00 1.86; Cu -1.86 0.00 1.86; Cu 0.00 1.86 1.86; Cu 0.00 -1.86 1.86; Cu 1.83 0.00 -1.78; Cu -1.83 0.00 -1.78; Cu 0.00 1.83 -1.78; Cu 0.00 -1.83 -1.78; Cu 1.82 1.82 0.04; Cu -1.82 1.82 0.04; Cu 1.82 -1.82 0.04; Cu -1.82 -1.82 0.04; Cu 1.80 1.80 3.65; Cu -1.80 1.80 3.65; Cu 1.80 -1.80 3.65; Cu -1.80 -1.80 3.65", "doubts": ["Some of these results are doubtful; see the notes after them."], "notes_on_the_results": {"doubts": ["At 1.81 Å, the correction to the densest mesh is over half the size of r²SCAN's binding energy, and a denser one could change it again. The methods share that correction, so their agreement doesn't test it."]}, "run_times": ["a reference's energy against its size, by r²SCAN in VASP (1 atoms): 138 s on 32 vCPUs (AMD EPYC).", "a reference's energy against its size, by PBEsol in VASP (1 atoms): 50 s on 32 vCPUs (AMD EPYC).", "a reference's energy against its size, by RPBE in VASP (1 atoms): 55 s on 32 vCPUs (AMD EPYC).", "a relaxation by r²SCAN at the quick settings, in VASP, 11 runs (108 to 109 atoms): 539 to 4,965 s each on 32 vCPUs (AMD EPYC, Intel Xeon).", "the strained host, for its stiffness, by r²SCAN in VASP, 6 runs (1 atoms): 391 to 592 s each on 32 vCPUs (AMD EPYC).", "tests of the perfect cell for a distortion and a moment, by r²SCAN in VASP (108 atoms): 4,659 s on 32 vCPUs (AMD EPYC).", "a single point by r²SCAN at the final settings, and on a denser mesh with its density held, in VASP, 8 runs (108 to 109 atoms): 1,331 to 7,044 s each on 32 vCPUs (AMD EPYC, Intel Xeon).", "a search with the learned potential PET-MAD, 6 runs: 30 to 132 s each on 8 vCPUs (AMD EPYC, Intel Xeon).", "a single point by PBEsol at the final settings, in VASP, 7 runs (108 to 109 atoms): 366 to 1,922 s each on 32 vCPUs (AMD EPYC, Intel Xeon).", "a single point by RPBE at the final settings, in VASP, 7 runs (108 to 109 atoms): 449 to 2,817 s each on 32 vCPUs (AMD EPYC, Intel Xeon)."]}